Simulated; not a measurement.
{"formula": "ScPt", "space_group": "Cmcm", "property": "relaxed structure and formation energy", "method": {"name": "r²SCAN", "program": "our DFT code", "known_error": "On alloys and other crystals with few anions or none in our tests, it missed measured formation enthalpies by 0.05 eV per atom and volumes by 1.5% on average. Its competing phases and elements may have used any of our builds. Put on one zero, their energies agreed within 0.13 meV per atom in nine of ten, but about one magnetic run in fifty ended in another state."}, "notes": ["A learned potential took the relaxation's first steps, and DFT finished it. No distortion of lower symmetry was looked for, except any that an order of spins or orbitals brings, so the crystal may be unstable against one.", "The values with spin–orbit coupling rest on a further run, with no atom moved. All the others leave it out. In our tests on six compounds, our DFT code and VASP differed by 0.01 eV per atom on average in the coupling's effect on the formation energy.", "The hull is built from a list of measured and predicted phases of these elements, in the same method. Most of those were relaxed by a learned potential and then loosely by DFT, which in a few left the potential's cell as it was.", "In our tests the cohesive energies of 22 transition metals missed by 0.4 eV per atom on average, and a compound carries its elements' errors in proportion.", "The states at the Fermi level are averaged over about 0.1 eV.", "The formation energy is relative to hcp Sc (ferromagnetic in r²SCAN, unlike the real metal; the moments lower that metal by about 40 meV per Sc atom) and fcc Pt."], "caution": "Some of these results are doubtful; see the notes after them.", "structure": {"cell": {"a": 3.408, "b": 9.917, "c": 4.399}, "sites": [["Sc", "4c", 0, 0.1388, 0.25], ["Pt", "4c", 0, 0.4104, 0.25]], "relaxed_in": "r²SCAN", "before_relaxation": {"source": "a calculated one from the Alexandria database", "space_group": "Cmcm", "cell": {"a": 3.347, "b": 10.018, "c": 4.476}, "sites": [["Sc", "4c", 0, 0.1384, 0.25], ["Pt", "4c", 0, 0.4094, 0.25]]}}, "values": {"formation_energy_eV_per_atom": -1.283, "energy_above_hull_meV_per_atom": 37, "cohesive_energy_eV_per_atom": 6.14, "band_gap_eV": 0.0, "states_at_fermi_level_per_eV_per_atom": 0.71, "unenhanced_sommerfeld_coefficient_mJ_per_K2_per_mol_of_atoms": 1.68, "density_g_per_cm3": 10.72, "volume_Å3_per_atom": 18.58, "magnetic_order": "none", "formation_energy_with_spin_orbit_eV_per_atom": -1.256, "band_gap_with_spin_orbit_eV": 0.0, "states_at_fermi_level_with_spin_orbit_per_eV_per_atom": 0.72, "dimensions_of_bonding": 3, "is_polar": false, "nearest_neighbours_Å": {"Sc–Pt": 2.69}, "neighbours": {"Sc": "7 Pt (1 at 2.69, 4 at 2.82 and 2 at 2.83 Å) and 8 Sc (2 at 3.41, 2 at 3.52 and 4 at 3.55 Å)", "Pt": "7 Sc (1 at 2.69, 4 at 2.82 and 2 at 2.83 Å) and 2 Pt at 2.83 Å"}, "lowest_mixture_of_other_formulas": [{"formula": "Sc6Pt5", "space_group": "Immm", "share_of_atoms": 0.611, "formation_energy_eV_per_atom": -1.22, "structure_is_from": "Alexandria"}, {"formula": "Sc3Pt4", "space_group": "R-3", "share_of_atoms": 0.389, "formation_energy_eV_per_atom": -1.272, "structure_is_by_analogy": true}], "energy_above_that_mixture_meV_per_atom": -43}, "measured": ["Measured on PtSc (CsCl type, Pm-3m): Sommerfeld coefficient 1.32 mJ/(K²·mol of atoms).", "Measured on PtSc (CsCl type, Pm-3m): band gap 0 eV (a metal, no gap).", "Measured on ScPt (phase not stated): formation enthalpy -209.6 kJ/mol (298 K, high temperature calorimetry).", "Measured on ScPt (phase not stated): formation enthalpy -209.6 kJ/mol, or -1.086 eV/atom (298 K, high temperature calorimetry).", "Measured on ScPt (Pm-3m): volume 17.48 Å³/atom (diffraction).", "Measured on ScPt (Pm-3m): volume 17.45 Å³/atom (diffraction)."], "notes_on_the_results": {"notes": ["The crystal lies 37 meV per atom above another structure of this formula, one from OQMD in space group Cmcm too but with its atoms arranged differently. That structure has a formation energy of −1.320 eV per atom and 18.1 Å³ per atom, and is listed with 8 atoms in its primitive cell. On its own mesh of k-points, that structure's gap is zero in r²SCAN.", "Another structure of this formula, a measured one (COD 1523662) in space group Pm-3m, lies 21 meV per atom below the crystal.", "No lower state came from starting with parallel or opposed spins."]}, "run_times": {"relaxation_and_ground_state": ["The learned potential PET-MAD, first guess at the structure, which DFT may not use (4 atoms): 11 s on 4 vCPUs (AMD EPYC).", "Our DFT code, r²SCAN single point, 11 runs: from 7 s (4 atoms, 420 k-points, light settings) to 31 s (8 atoms, 240 k-points, spin-polarised, light settings) on 4 vCPUs (Intel Xeon), summing to 2.9 min.", "Our DFT code, r²SCAN relaxation (4 atoms, 540 k-points, 7 steps): 16 s on 4 vCPUs (Intel Xeon).", "Our DFT code, r²SCAN relaxation (4 atoms, 3,000 k-points, 7 steps): 9 s on 16 vCPUs (AMD EPYC).", "Our DFT code, r²SCAN single point with band energies (4 atoms, 576 k-points, bands at 490 k-points): 15 s on 4 vCPUs (Intel Xeon).", "Our DFT code, r²SCAN single point with density of states (4 atoms, 1,944 k-points): 23 s on 4 vCPUs (Intel Xeon).", "Our DFT code, r²SCAN+SOC single point with density of states (4 atoms, 1,944 k-points): 20 s on 16 vCPUs (Intel Xeon).", "Together these used 24 vCPU-minutes."]}}